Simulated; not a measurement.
{"series": "CH3CCHC(CH2)O* → CH3CCHCCH2* + O*, on the clean faces of conductors", "what_changes": "the face", "about": "These values are gathered from the members' own records, and the series may have further members that aren't given here. A pair of members is compared in the methods that have both. The methods disagree on it if two put it in opposite orders, each by more than any stated margin, and it's otherwise too close to tell if one is within that margin. Signs are counted likewise. A percentage is null where the mean size is within the margin. Agreement between methods doesn't show that they're right.", "quantities": [{"quantity": "the reaction's energy, in eV", "methods_and_checks": ["Plane-wave PAW DFT. rev-vdW-DF2 made the structures and vibrations, from starts that learned potentials proposed, and r²SCAN+rVV10, optB88-vdW and RPBE are single points on those structures. optB88-vdW is close kin to rev-vdW-DF2, so their agreement shows little, and RPBE has no dispersion, so it binds large fragments too weakly. A star marks what is adsorbed. Each fragment is alone in its cell on a clean face, where a film that grows is crowded and rough. Energies are electronic, with no zero-point energy unless they say so. Against 9 binding energies of H, O and small molecules on Ru, Rh and Ir, derived from measurements, the mean absolute error was 0.33 eV (29% of the mean size) in rev-vdW-DF2, 0.49 (43%) in r²SCAN+rVV10, 0.33 (29%) in optB88-vdW and 0.29 (25%) in RPBE. In rev-vdW-DF2, all of them were too strong. RPBE's error is mostly that of NH₃ and two alkanes, which it binds too weakly or not at all. In rev-vdW-DF2, 7 differences between them of over 0.2 eV (0.61 on average) were 25% off, and 100% had the right sign. So rev-vdW-DF2 missed our pass mark (0.2 eV and 25%, with differences under 50% off and 85% right in sign). Trends between faces are barely tested. No measured case had a halogen, a precursor or a large ligand, or was on Mo or a compound."], "members": [{"member": "CoAl(110)", "rev-vdW-DF2": -0.65, "r²SCAN+rVV10": -0.66, "optB88-vdW": -0.71, "RPBE": -0.67}, {"member": "CoSi(100)", "rev-vdW-DF2": -0.41, "r²SCAN+rVV10": -0.64, "optB88-vdW": -0.36, "RPBE": -0.29}, {"member": "NiSi(111)", "rev-vdW-DF2": -1.31, "r²SCAN+rVV10": -1.45, "optB88-vdW": -1.34, "RPBE": -1.36}, {"member": "NiSi₂(111)", "rev-vdW-DF2": 0.13, "r²SCAN+rVV10": 0.24, "optB88-vdW": 0.04, "RPBE": 0.01}, {"member": "ScSi(010)", "rev-vdW-DF2": -0.49, "r²SCAN+rVV10": -0.43, "optB88-vdW": -0.44, "RPBE": -0.23}, {"member": "θ-CuAl₂(001)", "rev-vdW-DF2": -1.23, "r²SCAN+rVV10": -1.3, "optB88-vdW": -1.38, "RPBE": -1.34}, {"member": "θ-CuAl₂(101)", "rev-vdW-DF2": -0.91, "r²SCAN+rVV10": -1.12, "optB88-vdW": -1.04, "RPBE": -0.69}], "agreement": {"margin": 0.05, "all methods but RPBE": {"on_each_member's_sign": {"agree": 6, "disagree": 0, "too_close_to_tell": 1}, "on_each_pair's_order": {"agree": 18, "disagree": 1, "too_close_to_tell": 2}}, "all methods": {"on_each_member's_sign": {"agree": 6, "disagree": 0, "too_close_to_tell": 1}, "on_each_pair's_order": {"agree": 17, "disagree": 1, "too_close_to_tell": 3}}, "r²SCAN+rVV10 against rev-vdW-DF2": {"on_each_member's_sign": {"agree": 7, "disagree": 0}, "on_each_pair's_order": {"agree": 19, "disagree": 1, "too_close_to_tell": 1}, "mean_difference": -0.07, "mean_absolute_difference_as_percent_of_the_mean_size": 16.2, "mean_absolute_difference_in_changes_between_members_as_percent_of_their_mean_size": 26.5}, "optB88-vdW against rev-vdW-DF2": {"on_each_member's_sign": {"agree": 6, "disagree": 0, "too_close_to_tell": 1}, "on_each_pair's_order": {"agree": 20, "disagree": 0, "too_close_to_tell": 1}, "mean_difference": -0.0514, "mean_absolute_difference_as_percent_of_the_mean_size": 10.9, "mean_absolute_difference_in_changes_between_members_as_percent_of_their_mean_size": 16.0}, "RPBE against rev-vdW-DF2": {"on_each_member's_sign": {"agree": 6, "disagree": 0, "too_close_to_tell": 1}, "on_each_pair's_order": {"agree": 18, "disagree": 1, "too_close_to_tell": 2}, "mean_difference": 0.0429, "mean_absolute_difference_as_percent_of_the_mean_size": 17.5, "mean_absolute_difference_in_changes_between_members_as_percent_of_their_mean_size": 30.9}}}, {"quantity": "the barrier, as the rise from the reactants to the highest of them, the top and the products, in eV", "methods_and_checks": ["Plane-wave PAW DFT. rev-vdW-DF2 made the structures and vibrations, from starts that learned potentials proposed, and r²SCAN+rVV10, optB88-vdW and RPBE are single points on those structures. optB88-vdW is close kin to rev-vdW-DF2, so their agreement shows little, and RPBE has no dispersion, so it binds large fragments too weakly. A star marks what is adsorbed. Each fragment is alone in its cell on a clean face, where a film that grows is crowded and rough. Energies are electronic, with no zero-point energy unless they say so. Against 15 barriers of small molecules on Ru, Rh, Ir and NiAl, derived from measurements (three are those of functionals that match molecular beams, one of them RPBE), the mean absolute error was 0.41 eV (46% of the mean size) in rev-vdW-DF2, 0.50 (55%) in r²SCAN+rVV10, 0.35 (39%) in optB88-vdW and 0.16 (18%) in RPBE. On average rev-vdW-DF2 put the 7 from the gas 0.56 eV (77%) too low, the 5 splittings on the surface 0.29 eV (31%) too low and the 3 recombinations 0.28 eV (22%) too high. In rev-vdW-DF2, 29 differences between them of over 0.2 eV (0.87 on average) were 58% off, and 86% had the right sign. So rev-vdW-DF2 missed our pass mark (0.2 eV and 25%, with differences under 50% off and 85% right in sign). RPBE met it. Trends between faces are barely tested. No measured case had a halogen, a precursor or a large ligand, or was on Mo or a silicide."], "members": [{"member": "CoAl(110)", "rev-vdW-DF2": 0.54, "r²SCAN+rVV10": 0.66, "optB88-vdW": 0.52, "RPBE": 0.61}, {"member": "CoSi(100)", "rev-vdW-DF2": 0.87, "r²SCAN+rVV10": 0.83, "optB88-vdW": 0.91, "RPBE": 1.15}, {"member": "NiSi(111)", "rev-vdW-DF2": 1.13, "r²SCAN+rVV10": 1.21, "optB88-vdW": 1.05, "RPBE": 0.94}, {"member": "NiSi₂(111)", "rev-vdW-DF2": 0.89, "r²SCAN+rVV10": 1.0, "optB88-vdW": 0.82, "RPBE": 0.84}, {"member": "ScSi(010)", "rev-vdW-DF2": 0.89, "r²SCAN+rVV10": 0.93, "optB88-vdW": 0.94, "RPBE": 1.14}, {"member": "θ-CuAl₂(001)", "rev-vdW-DF2": 0.99, "r²SCAN+rVV10": 1.04, "optB88-vdW": 0.83, "RPBE": 0.98}, {"member": "θ-CuAl₂(101)", "rev-vdW-DF2": 0.46, "r²SCAN+rVV10": 0.35, "optB88-vdW": 0.35, "RPBE": 0.75}], "agreement": {"margin": 0.05, "all methods but RPBE": {"on_each_member's_sign": {"agree": 7, "disagree": 0}, "on_each_pair's_order": {"agree": 15, "disagree": 4, "too_close_to_tell": 2}}, "all methods": {"on_each_member's_sign": {"agree": 7, "disagree": 0}, "on_each_pair's_order": {"agree": 11, "disagree": 7, "too_close_to_tell": 3}}, "r²SCAN+rVV10 against rev-vdW-DF2": {"on_each_member's_sign": {"agree": 7, "disagree": 0}, "on_each_pair's_order": {"agree": 17, "disagree": 0, "too_close_to_tell": 4}, "mean_difference": 0.0357, "mean_absolute_difference_as_percent_of_the_mean_size": 9.5, "mean_absolute_difference_in_changes_between_members_as_percent_of_their_mean_size": 35.2}, "optB88-vdW against rev-vdW-DF2": {"on_each_member's_sign": {"agree": 7, "disagree": 0}, "on_each_pair's_order": {"agree": 15, "disagree": 2, "too_close_to_tell": 4}, "mean_difference": -0.05, "mean_absolute_difference_as_percent_of_the_mean_size": 9.2, "mean_absolute_difference_in_changes_between_members_as_percent_of_their_mean_size": 33.8}, "RPBE against rev-vdW-DF2": {"on_each_member's_sign": {"agree": 7, "disagree": 0}, "on_each_pair's_order": {"agree": 12, "disagree": 5, "too_close_to_tell": 4}, "mean_difference": 0.0914, "mean_absolute_difference_as_percent_of_the_mean_size": 19.8, "mean_absolute_difference_in_changes_between_members_as_percent_of_their_mean_size": 80.5}}}]}